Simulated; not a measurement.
{"material": "amorphous P₀.₆Ti₀.₄O₂.₃ on GaN", "family": "amorphous insulators on GaN and silicon carbide", "design": {"channel": "GaN", "host": "P", "guest": "Ti", "share": 0.4, "nitrogen": 0}, "what": "one cell of amorphous P₀.₆Ti₀.₄O₂.₃", "formula": "Ti13O76P20", "method": "Quenched from the melt with the learned potential PET-MAD, which also gave the vibrations, and relaxed with its cell in r²SCAN (our DFT code). The gap with vibrations is from one snapshot, so its difference from the gap at rest is noisy. A gap is at Γ. It passes over one filled level for every 20 anions, and up to as many empty ones that are spread over fewer than ten atoms. The optical permittivity is from r²SCAN in VASP.", "check_against_measurements": {"summary": "Barriers for holes were compared with 18 photoemission values from three groups, mostly of simple oxides on GaN. A change of insulator within one group's values was 0.63 eV off, against 1.03 eV for predicting no change, but among the metal oxides alone it was hardly better than predicting no change. Barriers for electrons failed the same check (1.6 eV off, no better than no change), and oxynitrides, the interface's own dipole and the other properties are unchecked.", "properties": {"barrier for holes": {"bar": "missed, with an error in a change of 0.63 eV, where 0.5 was allowed and predicting no change gives 1.03", "least_change_taken_as_resolved": "0.65 eV"}}, "failed": {"barrier for electrons": "an error in a change of 1.63 eV, against a bar of 0.50 and 1.60 for predicting no change"}}, "known_limit": "Against 12 measured cases on GaN and SiC, ten of this method's conduction edges were within about 0.8 eV, as often high as low. MgO's was about 3 eV too low, and that of an oxide of Al and Ti 1.5 eV too high. So a change in the barrier for electrons between insulators was no better than predicting none.", "caveats": ["By our own rule, a cell is partly crystallised if its cations' strongest Bragg peak is over half a perfect crystal's. Glassy ones have 0.15 to 0.4 of it, and some lie between.", "The hybrid's gaps of these glasses can miss those of real films by about 2 eV either way. Silica's is 9.9 eV against a measured 8.9 (Afanas'ev and Stesmans, 2000), and MgO's barriers on GaN are 2.3 eV for holes and 0.1 for electrons, against a measured 1.2 and 2.8 (Supardan and colleagues, 2019)."], "quench_ps": 14.4, "partly_crystallised": false, "density_g_cm3": 2.556, "optical_permittivity_zz": 2.97, "gap_ev": {"r2scan": 3.169, "hse06": 4.429, "dielectric_dependent_pbe0": 6.044, "dielectric_dependent_pbe0_with_vibrations": 5.869}, "cations": {"P": {"anions_around": 4.0, "median_bond_angstrom": 1.536}, "Ti": {"anions_around": 5.385, "median_bond_angstrom": 1.937}}, "largest_force_left_ev_angstrom": 0.052, "structure_from_learned_potential": {"lattice_angstrom": [[11.72, 0.0, 0.0], [0.0, 11.72, 0.0], [0.0, 0.0, 11.72]], "sites_fractional": [["O", 0.7109, 0.0617, 0.0687], ["O", 0.5188, 0.3287, 0.3691], ["O", 0.9189, 0.4997, 0.1519], ["O", 0.1601, 0.8159, 0.735], ["O", 0.7048, 0.912, 0.6864], ["O", 0.3712, 0.0069, 0.6726], ["O", 0.5921, 0.9252, 0.985], ["O", 0.9436, 0.2995, 0.4831], ["Ti", 0.1844, 0.852, 0.8906], ["O", 0.1392, 0.4119, 0.1912], ["P", 0.4857, 0.2849, 0.0219], ["O", 0.5829, 0.9491, 0.2017], ["O", 0.3772, 0.969, 0.1377], ["Ti", 0.4975, 0.7474, 0.4121], ["Ti", 0.1076, 0.2585, 0.5184], ["O", 0.6601, 0.0628, 0.427], ["P", 0.2214, 0.3587, 0.2736], ["O", 0.9427, 0.3076, 0.0675], ["O", 0.9729, 0.8241, 0.6322], ["O", 0.0302, 0.5662, 0.349], ["P", 0.7829, 0.0323, 0.4021], ["P", 0.6084, 0.8331, 0.648], ["P", 0.7355, 0.6608, 0.3372], ["O", 0.801, 0.9572, 0.2983], ["O", 0.0525, 0.2308, 0.6747], ["O", 0.9416, 0.9065, 0.0532], ["P", 0.4266, 0.9541, 0.7762], ["O", 0.6575, 0.7101, 0.6626], ["O", 0.5516, 0.6201, 0.5034], ["O", 0.1656, 0.3269, 0.3848], ["P", 0.2658, 0.673, 0.5429], ["O", 0.5082, 0.8486, 0.7368], ["O", 0.2218, 0.6335, 0.2366], ["O", 0.567, 0.8524, 0.529], ["O", 0.29, 0.2602, 0.2261], ["O", 0.7064, 0.5474, 0.2906], ["P", 0.9556, 0.965, 0.9384], ["O", 0.4412, 0.0823, 0.2989], ["O", 0.0513, 0.6309, 0.6938], ["P", 0.0779, 0.7509, 0.6571], ["O", 0.2996, 0.1997, 0.8065], ["O", 0.3201, 0.4511, 0.2997], ["O", 0.4211, 0.636, 0.319], ["Ti", 0.626, 0.3486, 0.2543], ["P", 0.0104, 0.291, 0.7815], ["P", 0.0736, 0.0557, 0.2887], ["P", 0.455, 0.9652, 0.2404], ["O", 0.7482, 0.8482, 0.1193], ["O", 0.5043, 0.0445, 0.8284], ["O", 0.4755, 0.1643, 0.5319], ["Ti", 0.1513, 0.4914, 0.7046], ["O", 0.087, 0.971, 0.9082], ["P", 0.6661, 0.6062, 0.5647], ["Ti", 0.6248, 0.0878, 0.9298], ["O", 0.2598, 0.4177, 0.8022], ["O", 0.9276, 0.0912, 0.9616], ["O", 0.1875, 0.1447, 0.0499], ["O", 0.6316, 0.7447, 0.3299], ["O", 0.4237, 0.1774, 0.0598], ["O", 0.0537, 0.7497, 0.9155], ["O", 0.361, 0.7536, 0.5169], ["O", 0.3414, 0.9008, 0.8578], ["Ti", 0.8982, 0.8523, 0.2044], ["P", 0.8789, 0.3786, 0.1572], ["O", 0.5179, 0.3666, 0.1154], ["O", 0.145, 0.4086, 0.5855], ["O", 0.0207, 0.7269, 0.1406], ["O", 0.2546, 0.584, 0.4437], ["O", 0.8875, 0.0851, 0.6917], ["O", 0.7338, 0.1187, 0.8275], ["O", 0.4278, 0.3193, 0.7069], ["P", 0.7983, 0.1794, 0.7275], ["Ti", 0.0331, 0.1838, 0.0373], ["O", 0.1999, 0.0406, 0.2551], ["O", 0.1258, 0.5824, 0.0332], ["O", 0.0668, 0.2456, 0.8882], ["O", 0.8473, 0.147, 0.3729], ["O", 0.7438, 0.336, 0.3916], ["O", 0.6318, 0.2017, 0.2498], ["O", 0.0164, 0.9343, 0.2816], ["Ti", 0.8618, 0.937, 0.6643], ["O", 0.7586, 0.6562, 0.4748], ["O", 0.8755, 0.2714, 0.7899], ["P", 0.3044, 0.5827, 0.317], ["O", 0.8367, 0.973, 0.5074], ["Ti", 0.2946, 0.1184, 0.1494], ["O", 0.4094, 0.35, 0.9292], ["O", 0.7528, 0.3648, 0.1451], ["O", 0.7268, 0.2201, 0.6348], ["O", 0.5902, 0.2402, 0.9544], ["O", 0.1486, 0.7429, 0.5398], ["Ti", 0.5422, 0.1779, 0.3895], ["P", 0.0993, 0.706, 0.0323], ["Ti", 0.0591, 0.5635, 0.2134], ["P", 0.6635, 0.941, 0.093], ["O", 0.9208, 0.3219, 0.2752], ["P", 0.8589, 0.282, 0.3886], ["O", 0.2077, 0.7884, 0.0346], ["O", 0.0678, 0.1112, 0.4056], ["O", 0.0245, 0.42, 0.7769], ["O", 0.271, 0.606, 0.6519], ["O", 0.0167, 0.1253, 0.1905], ["O", 0.4344, 0.8703, 0.3248], ["P", 0.3467, 0.3203, 0.8101], ["O", 0.2428, 0.1925, 0.5594], ["O", 0.89, 0.9165, 0.8376], ["Ti", 0.3697, 0.1726, 0.6396], ["O", 0.6997, 0.5028, 0.6222], ["O", 0.8405, 0.7254, 0.2898]]}, "structure_after_r2scan": {"lattice_angstrom": [[11.718, 0.126, -0.138], [0.126, 11.982, -0.093], [-0.138, -0.093, 11.376]], "sites_fractional": [["O", 0.711, 0.0581, 0.0666], ["O", 0.5093, 0.3051, 0.3805], ["O", 0.9153, 0.4903, 0.1406], ["O", 0.1705, 0.8074, 0.7375], ["O", 0.7071, 0.9167, 0.6795], ["O", 0.3523, 0.0031, 0.6768], ["O", 0.6006, 0.9253, 0.9676], ["O", 0.9383, 0.3072, 0.4926], ["Ti", 0.1907, 0.8513, 0.8952], ["O", 0.1397, 0.4025, 0.1761], ["P", 0.4776, 0.2749, 0.0255], ["O", 0.581, 0.9405, 0.1895], ["O", 0.3707, 0.9637, 0.1294], ["Ti", 0.5039, 0.7355, 0.4063], ["Ti", 0.1048, 0.259, 0.5151], ["O", 0.6633, 0.0567, 0.4305], ["P", 0.2207, 0.3533, 0.2672], ["O", 0.9094, 0.2958, 0.0688], ["O", 0.9815, 0.8291, 0.6299], ["O", 0.0354, 0.562, 0.34], ["P", 0.7869, 0.0387, 0.3994], ["P", 0.6081, 0.839, 0.649], ["P", 0.7586, 0.6796, 0.3529], ["O", 0.8052, 0.9758, 0.2849], ["O", 0.057, 0.235, 0.6774], ["O", 0.9519, 0.9198, 0.0563], ["P", 0.4212, 0.958, 0.78], ["O", 0.6539, 0.7189, 0.6774], ["O", 0.5725, 0.6203, 0.5029], ["O", 0.1596, 0.3258, 0.3776], ["P", 0.2708, 0.6659, 0.5426], ["O", 0.5092, 0.8605, 0.7384], ["O", 0.2234, 0.619, 0.2237], ["O", 0.5635, 0.8479, 0.5252], ["O", 0.2922, 0.2541, 0.2256], ["O", 0.7584, 0.5635, 0.3125], ["P", 0.9634, 0.9703, 0.9362], ["O", 0.4414, 0.064, 0.3013], ["O", 0.0506, 0.6347, 0.6876], ["P", 0.0833, 0.7505, 0.6545], ["O", 0.2878, 0.2013, 0.8082], ["O", 0.3191, 0.442, 0.2972], ["O", 0.4237, 0.6213, 0.3156], ["Ti", 0.6143, 0.3279, 0.263], ["P", 0.0069, 0.3002, 0.7801], ["P", 0.0745, 0.0628, 0.2937], ["P", 0.4541, 0.9525, 0.2326], ["O", 0.7568, 0.8498, 0.1118], ["O", 0.4961, 0.0539, 0.8256], ["O", 0.4779, 0.1434, 0.5459], ["Ti", 0.1454, 0.4932, 0.7016], ["O", 0.0929, 0.971, 0.9025], ["P", 0.6842, 0.6218, 0.5766], ["Ti", 0.6268, 0.0899, 0.9238], ["O", 0.2522, 0.4164, 0.8038], ["O", 0.9344, 0.0955, 0.9533], ["O", 0.1793, 0.1417, 0.0503], ["O", 0.641, 0.742, 0.3284], ["O", 0.4199, 0.1673, 0.056], ["O", 0.0486, 0.76, 0.9114], ["O", 0.3691, 0.7387, 0.5183], ["O", 0.3462, 0.9035, 0.8687], ["Ti", 0.9055, 0.8627, 0.2064], ["P", 0.8617, 0.3799, 0.1597], ["O", 0.5041, 0.3531, 0.1266], ["O", 0.1426, 0.4089, 0.5813], ["O", 0.0155, 0.7281, 0.1393], ["O", 0.2556, 0.5796, 0.439], ["O", 0.8914, 0.0858, 0.6908], ["O", 0.7321, 0.127, 0.8203], ["O", 0.4189, 0.3115, 0.7084], ["P", 0.8003, 0.1801, 0.7191], ["Ti", 0.0252, 0.193, 0.0395], ["O", 0.2009, 0.0469, 0.2632], ["O", 0.1127, 0.5858, 0.0194], ["O", 0.0605, 0.2647, 0.8967], ["O", 0.8436, 0.1551, 0.3819], ["O", 0.7336, 0.3376, 0.3985], ["O", 0.6293, 0.1879, 0.2518], ["O", 0.0216, 0.9438, 0.2891], ["Ti", 0.8658, 0.9389, 0.662], ["O", 0.7711, 0.6896, 0.4965], ["O", 0.8736, 0.2742, 0.783], ["P", 0.3058, 0.5723, 0.3109], ["O", 0.8473, 0.9743, 0.5004], ["Ti", 0.2917, 0.1131, 0.1479], ["O", 0.4009, 0.344, 0.9343], ["O", 0.7338, 0.3794, 0.1573], ["O", 0.7303, 0.2165, 0.6191], ["O", 0.5854, 0.2369, 0.9585], ["O", 0.1551, 0.74, 0.5361], ["Ti", 0.5358, 0.1592, 0.4004], ["P", 0.0915, 0.7083, 0.0279], ["Ti", 0.0567, 0.5554, 0.1997], ["P", 0.6674, 0.9378, 0.0839], ["O", 0.9096, 0.3276, 0.2809], ["P", 0.8511, 0.2875, 0.3965], ["O", 0.2048, 0.781, 0.0387], ["O", 0.0661, 0.12, 0.4142], ["O", 0.0158, 0.426, 0.7699], ["O", 0.2718, 0.5999, 0.6536], ["O", 0.0138, 0.1317, 0.1959], ["O", 0.4374, 0.8535, 0.3104], ["P", 0.3365, 0.3178, 0.8112], ["O", 0.2432, 0.1935, 0.5533], ["O", 0.8915, 0.9211, 0.8358], ["Ti", 0.3629, 0.165, 0.645], ["O", 0.7306, 0.5234, 0.6332], ["O", 0.8545, 0.7557, 0.3109]]}, "run_times": ["r²SCAN and HSE06 on the channel's crystal in our DFT code (4 atoms): 11 s on 16 vCPUs (Intel Xeon).", "melt, quench and vibrations of the glass with PET-MAD, 6 runs (109 atoms): 1,399 to 1,584 s each on 4 vCPUs (AMD EPYC, Intel Xeon).", "r²SCAN relaxation of the glass in our DFT code, 6 runs (109 atoms): 301 to 1,093 s each on 16 vCPUs (AMD EPYC, Intel Xeon).", "levels of the glass in our DFT code, once with HSE06 and twice with dielectric-dependent PBE0, 6 runs (109 atoms): 375 to 1,435 s each on 16 vCPUs (AMD EPYC, Intel Xeon).", "melt and quench of the insulator on the channel with PET-MAD, 10 runs (286 atoms): 1,087 to 2,784 s each on 16 vCPUs (AMD EPYC, Intel Xeon).", "r²SCAN relaxation of the stack in our DFT code, 10 runs (376 atoms): 444 to 765 s each on 16 vCPUs (AMD EPYC, Intel Xeon)."]}